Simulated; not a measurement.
{"formula": "CsTi3Bi5", "space_group": "P6/mmm", "property": "relaxed structure and ground state", "method": {"name": "PBE0", "program": "dft", "in_general": "The crystal is relaxed with density functional theory in a plane-wave PAW code, using PBE0, a hybrid functional with a quarter of exact exchange, with spin. DFT starts from a learned potential's guess (PET-MAD or PET-OMat) where that lies near the starting structure, and from the starting structure too where the guess goes far. A few collinear magnetic orders are tried wherever a moment survives, and the relaxation keeps the starting symmetry unless such an order lowers it. All this is at 0 K, for perfectly ordered crystals, without zero-point energy, spin–orbit coupling, a Hubbard U or long-range dispersion forces. Here r²SCAN relaxes each crystal first and searches its magnetic orders. PBE0 then relaxes it again on a coarser k-mesh, and its energy is corrected to the usual mesh by the change that r²SCAN shows between the two. In HSE06, where we tested it, that leaves an error of about 2 meV per atom in an insulator, and up to 20 in a metal. Where both functionals give a crystal no moments and a gap of over 0.15 eV, and r²SCAN shows that the coarser mesh displaces its structure, that is corrected in the same way."}, "notes": ["PBE0 began from r²SCAN's result, and ran on a coarser k-mesh. Its energy is corrected to the usual mesh by the change that r²SCAN shows between the two, which in a metal leaves it uncertain by 5 to 20 meV per atom."], "values": {"volume_Å3_per_atom": 31.48, "density_g_per_cm3": 7.74, "band_gap_eV": 0.0, "magnetic_order": "none"}, "structure": {"cell": {"a": 5.745, "c": 9.912}, "sites": [["Cs", "1a", 0, 0, 0], ["Ti", "3g", 0.5, 0, 0.5], ["Bi", "1b", 0, 0, 0.5], ["Bi", "4h", "1/3", "2/3", 0.2536]], "relaxed_in": "PBE0", "starting_structure": "a calculated one from the Open Quantum Materials Database", "before_relaxation": {"space_group": "P6/mmm", "cell": {"a": 5.799, "c": 9.372}, "sites": [["Cs", "1a", 0, 0, 0], ["Ti", "3g", 0.5, 0, 0.5], ["Bi", "1b", 0, 0, 0.5], ["Bi", "4h", "1/3", "2/3", 0.2387]]}}, "notes_on_the_results": {"notes": ["Relaxed CsTi₃Bi₅: space group P6/mmm, 9 atoms in the primitive cell, 31.48 Å³ per atom, 7.74 g/cm³", "Neighbours: Cs has 12 Bi at 4.16 Å [2 more Bi at 4.96 Å]. Ti has 4 Ti at 2.87 Å and 6 Bi (2 at 2.87 and 4 at 2.95 Å). Bi1 has 6 Ti at 2.87 Å. Bi2 has 3 Ti at 2.95 Å, 3 Bi at 3.32 Å and 3 Cs at 4.16 Å [3 more Bi at 4.12 Å].", "Formation energy: −0.371 eV per atom, from bcc Cs (space group Im-3m), ω-Ti (space group P6/mmm; PBE0 puts this form 12 meV per atom lower than hcp Ti) and rhombohedral Bi (space group R-3m).", "Magnetism: no moments. No lower state with moments came from a search in r²SCAN, or from a start with high spins in PBE0.", "r²SCAN had relaxed the crystal to 31.60 Å³ per atom.", "Band gap (PBE0): none, so it is a metal."]}, "run_times": {"this_calculation": ["The learned potential PET-MAD, first guess at the structure, which DFT may not use (9 atoms): 19 s on 4 vCPUs (AMD EPYC).", "r²SCAN single point, 10 runs: from 4 s (9 atoms, 75 k-points) to 24 s (18 atoms, 72 k-points, spin-polarised, light settings) on 4 vCPUs (AMD EPYC), summing to 2.2 min.", "r²SCAN single point, 2 runs (18 atoms, 72 k-points, spin-polarised, light settings): 15 to 20 s each on 16 vCPUs (AMD EPYC).", "r²SCAN relaxation (9 atoms, 196 k-points, 5 steps): 8 s on 16 vCPUs (AMD EPYC).", "PBE0 single point, 3 runs (9 atoms, 75 k-points): from 2.0 min to 7.9 min (spin-polarised) on 16 vCPUs (Intel Xeon), summing to 14 min.", "PBE0 relaxation (9 atoms, 75 k-points, 6 steps): 8.1 min on 16 vCPUs (Intel Xeon).", "Together these used 6.3 vCPU-hours."]}}